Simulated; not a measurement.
{"material": "amorphous SiO₂/largely crystalline HfO₂ with an oxide layer of 50% La and 50% Th", "family": "dipole layers between amorphous silica and largely crystalline hafnia", "design": {"dopant": "Th", "codopant": "La", "share": 50}, "added_cations_1e14_per_cm2": {"La": 3.63, "Th": 3.63}, "method": "Learned potentials made this structure. NEP89 quenched the two films, and PET-MAD relaxed them, and then, with every mass set to 25 u, melted the middle of the stack at 5000 K, held it at 3200 K for 4.5 ps, cooled it to 1400 K in 9 ps and then to 100 K, and relaxed it. r²SCAN at 500 eV (PAW, Γ point, dipole correction) then relaxed it for up to 12 steps, towards 0.12 eV/Å. Atoms tagged 0 stayed where the potentials put them, and those tagged 2 moved as one body. The undoped stacks' and crystalline oxides' values were calculated beforehand in the DFT code, with the same PAW files. A threshold shift is the vacuum step of a blank, which is the same stack with a layer of HfO₂, less this stack's.", "check_against_measurements": "This method missed its check: for six elements, differences between mean shifts were 0.32 V off, where 0.25 was allowed and predicting no change gives 0.44. That supports a large change's direction, and not its size. The other quantities are unchecked. No measured shift was compared for Th.", "limits": "There is no silicon channel, gate metal or fixed charge, and the layer was put at the interface by hand. The potentials have no explicit long-range electrostatics. PET-MAD's energies favour large dipoles more than r²SCAN's do, so it probably exaggerates differences between layers. The slab's free faces can set its gap. The melt's height is fixed by an assumed volume for each oxide, which the added thickness mostly repeats.", "note": "This is one small glass. Its step scatters from glass to glass by 0.6 to 1.2 V, depending on the layer, so only the mean of many is a prediction. A state's shares are as the DFT code divides it among the atoms, and another division would give other shares.", "zero_of_the_shifts": "The blank only adds HfO₂ to HfO₂, which should shift nothing, yet its vacuum step lies 0.26 ± 0.05 V from that of the stack with no layer, for an unknown cause. So the zero of these shifts is unsure by about that much, and those from the blank were mostly more negative than the measured ones.", "threshold_shift_of_all_cells_V": {"mean": -0.472, "standard_error": 0.069, "cells": 128, "mean_from_the_stack_with_no_layer": -0.207}, "r2SCAN": {"vacuum_step_hafnia_less_silica_eV": -1.102, "slab_gap_eV": 3.621, "highest_filled_state_shares": {"O": 0.94, "Si": 0.05, "Hf": 0.0, "La": 0.0, "Th": 0.01}, "lowest_empty_state_shares": {"O": 0.41, "Si": 0.0, "Hf": 0.4, "La": 0.0, "Th": 0.19}, "threshold_shift_V": 0.328, "largest_force_left_eV_per_angstrom": 0.27, "dopants": {"La": {"effective_coordination_number": 5.03, "oxygen_bond_angstrom": 2.409, "share_of_its_oxygens_on_Si": 0.47, "share_of_its_oxygens_on_Hf": 0.47}, "Th": {"effective_coordination_number": 5.62, "oxygen_bond_angstrom": 2.334, "share_of_its_oxygens_on_Si": 0.29, "share_of_its_oxygens_on_Hf": 0.75}}, "Si_O_Si_bridges": 42, "oxygens_on_one_Si": 12, "O_O_bonds": 0}, "structure_from_the_learned_potentials": {"cell_angstrom": [10.5, 10.5, 30.0], "elements": "O O O O O O Si O O O O Si O Si O O O O O O Si Si O O O Si O O Si Si O O Si O O O Si Si O O O Si O Si O Si O O O O O Si Si Si O O Si Si O Si O Si O Si O O O Si O O O Si O O O Hf O O O Hf Hf Hf O O O Hf Hf O O O O O O O O O O O Hf O O Hf O Hf O Hf O O Hf Hf O O Hf O O Hf Hf Hf O O O O O Hf Hf Hf O O O O O O Hf O O O Hf Hf O O Hf Hf O O La O Th O Th O O O La O O O O O Th O O O Th La O La", "tags": "1000110101101101010001000110101111010011010010111001100011011011001000101211222212112122121222211111122121122121211221122221211112122112111222121111111111111111111111", "positions_angstrom": [[0.16, 6.285, 13.254], [0.661, 9.747, 8.446], [6.392, 0.08, 6.181], [7.056, 6.276, 8.071], [0.581, 1.133, 13.578], [6.613, 4.607, 10.116], [3.548, 4.322, 8.693], [0.749, 8.086, 16.158], [1.014, 5.761, 5.823], [0.198, 7.668, 10.494], [5.87, 4.33, 15.447], [2.032, 4.522, 6.122], [3.772, 6.772, 12.045], [7.248, 9.314, 10.071], [0.21, 8.219, 6.328], [8.539, 2.092, 9.737], [8.786, 9.761, 7.171], [3.441, 5.312, 9.955], [6.623, 9.384, 8.596], [3.448, 2.837, 9.34], [7.683, 5.137, 9.002], [3.26, 8.304, 12.032], [4.848, 4.446, 7.724], [6.923, 8.059, 6.246], [3.56, 4.6, 5.47], [10.281, 6.26, 9.83], [4.741, 4.307, 11.995], [0.083, 6.417, 8.235], [1.818, 9.761, 9.704], [8.781, 2.547, 8.196], [8.854, 9.347, 9.828], [2.28, 4.627, 12.462], [6.986, 5.103, 14.554], [9.373, 9.048, 12.377], [0.452, 0.403, 6.068], [0.028, 3.594, 12.966], [10.4, 6.648, 6.624], [6.131, 1.59, 6.749], [0.503, 5.134, 10.751], [8.891, 1.548, 12.274], [1.228, 3.154, 5.673], [0.632, 5.047, 12.416], [7.602, 1.926, 7.308], [0.953, 1.858, 6.634], [0.733, 10.16, 10.868], [5.069, 4.354, 6.117], [8.716, 5.93, 9.972], [6.747, 8.126, 10.986], [6.643, 2.588, 11.638], [2.431, 1.623, 7.244], [10.278, 2.245, 7.688], [9.846, 2.181, 13.419], [7.795, 1.602, 11.102], [3.51, 1.493, 8.436], [5.62, 2.829, 5.797], [5.017, 1.381, 7.902], [4.524, 9.794, 14.344], [6.309, 4.149, 11.654], [8.871, 6.285, 6.138], [3.505, 5.262, 11.58], [3.782, 0.689, 14.234], [7.275, 6.494, 6.479], [7.068, 4.859, 12.921], [10.006, 9.066, 10.902], [2.263, 4.556, 7.734], [8.531, 4.134, 8.064], [7.008, 0.204, 10.926], [10.399, 9.663, 7.001], [6.222, 5.468, 5.724], [3.064, 0.186, 9.245], [2.057, 8.623, 13.03], [7.186, 9.444, 7.06], [6.102, 9.911, 14.695], [4.085, 10.224, 24.517], [9.772, 2.581, 18.346], [5.472, 3.03, 17.163], [9.321, 2.578, 22.516], [7.581, 7.784, 24.472], [7.587, 10.227, 24.52], [5.832, 3.825, 24.1], [9.112, 3.528, 16.503], [7.584, 1.167, 22.995], [6.67, 9.673, 19.939], [7.837, 1.361, 20.775], [4.083, 2.531, 24.467], [2.3, 9.047, 16.865], [4.087, 6.411, 22.994], [9.334, 0.047, 22.706], [0.704, 6.496, 20.883], [4.082, 4.974, 24.525], [0.03, 5.088, 17.337], [2.327, 2.571, 22.515], [0.588, 4.971, 24.53], [9.329, 7.825, 22.514], [5.836, 0.048, 22.703], [7.287, 8.265, 17.107], [5.759, 6.95, 18.786], [3.572, 2.962, 16.38], [2.446, 7.341, 20.102], [2.291, 0.052, 18.371], [6.082, 3.17, 19.45], [5.837, 9.076, 24.092], [5.83, 2.575, 22.512], [0.794, 1.285, 17.62], [7.582, 4.976, 24.529], [9.48, 2.562, 20.363], [4.002, 6.273, 20.879], [0.578, 2.529, 24.47], [9.331, 3.826, 24.104], [6.779, 5.152, 19.335], [5.836, 5.296, 22.71], [5.568, 1.053, 17.999], [7.584, 6.414, 23.0], [3.07, 7.773, 18.184], [3.055, 5.712, 16.169], [2.338, 9.073, 24.093], [0.588, 6.408, 22.997], [5.696, 8.034, 20.417], [9.092, 2.284, 14.847], [2.343, 7.82, 22.508], [7.577, 2.533, 24.473], [4.091, 7.782, 24.465], [9.336, 5.299, 22.718], [2.386, 10.477, 20.346], [4.084, 1.162, 22.992], [10.288, 5.458, 19.398], [1.148, 8.953, 20.238], [7.236, 6.612, 20.808], [9.788, 10.441, 18.037], [0.593, 7.779, 24.464], [0.598, 1.104, 20.793], [2.336, 5.293, 22.707], [9.335, 9.078, 24.098], [2.149, 2.752, 18.668], [1.406, 0.233, 15.984], [0.586, 10.22, 24.523], [2.088, 4.339, 17.184], [5.932, 1.207, 19.933], [4.957, 4.769, 18.028], [2.332, 0.045, 22.704], [0.583, 1.161, 22.997], [2.334, 3.825, 24.1], [6.593, 6.682, 14.796], [5.837, 7.824, 22.508], [7.531, 10.45, 16.59], [8.501, 4.991, 15.172], [2.755, 3.789, 20.493], [3.819, 9.001, 20.491], [9.01, 7.075, 16.53], [7.419, 2.504, 16.821], [0.585, 3.846, 20.643], [8.639, 4.39, 20.072], [9.327, 9.158, 20.065], [4.001, 1.334, 20.789], [7.842, 5.22, 17.691], [2.018, 5.421, 19.017], [8.826, 8.968, 15.031], [3.859, 8.835, 15.567], [4.955, 6.646, 16.684], [0.815, 2.933, 16.231], [4.537, 9.036, 12.85], [9.601, 7.258, 18.789], [0.357, 9.327, 14.135], [7.165, 8.385, 13.169], [2.795, 8.663, 10.498], [2.456, 2.388, 14.375]]}, "structure_after_r2SCAN": {"cell_angstrom": [10.5, 10.5, 30.0], "elements": "O O O O O O Si O O O O Si O Si O O O O O O Si Si O O O Si O O Si Si O O Si O O O Si Si O O O Si O Si O Si O O O O O Si Si Si O O Si Si O Si O Si O Si O O O Si O O O Si O O O Hf O O O Hf Hf Hf O O O Hf Hf O O O O O O O O O O O Hf O O Hf O Hf O Hf O O Hf Hf O O Hf O O Hf Hf Hf O O O O O Hf Hf Hf O O O O O O Hf O O O Hf Hf O O Hf Hf O O La O Th O Th O O O La O O O O O Th O O O Th La O La", "tags": "1000110101101101010001000110101111010011010010111001100011011011001000101211222212112122121222211111122121122121211221122221211112122112111222121111111111111111111111", "positions_angstrom": [[0.148, 6.295, 13.198], [0.661, 9.747, 8.446], [6.392, 0.08, 6.181], [7.056, 6.276, 8.071], [0.851, 1.191, 13.246], [6.574, 4.589, 10.072], [3.548, 4.322, 8.693], [0.928, 8.104, 15.898], [1.014, 5.761, 5.823], [0.104, 7.74, 10.392], [5.958, 4.352, 15.253], [2.032, 4.522, 6.122], [3.853, 6.695, 12.023], [7.263, 9.455, 10.057], [0.21, 8.219, 6.328], [8.533, 2.155, 9.743], [8.786, 9.761, 7.171], [3.451, 5.318, 9.939], [6.623, 9.384, 8.596], [3.448, 2.837, 9.34], [7.683, 5.137, 9.002], [3.371, 8.237, 11.913], [4.848, 4.446, 7.724], [6.923, 8.059, 6.246], [3.56, 4.6, 5.47], [10.26, 6.284, 9.813], [4.719, 4.187, 11.947], [0.083, 6.417, 8.235], [1.858, 9.71, 9.667], [8.781, 2.547, 8.196], [8.864, 9.657, 9.805], [2.262, 4.6, 12.406], [7.126, 5.13, 14.453], [9.404, 9.083, 12.282], [0.452, 0.403, 6.068], [-0.064, 3.609, 12.81], [10.4, 6.648, 6.624], [6.131, 1.59, 6.749], [0.547, 5.198, 10.706], [9.014, 1.401, 12.178], [1.228, 3.154, 5.673], [0.61, 5.055, 12.365], [7.602, 1.926, 7.308], [0.953, 1.858, 6.634], [0.824, 10.151, 10.853], [5.069, 4.354, 6.117], [8.71, 5.898, 9.997], [6.898, 8.168, 10.887], [6.872, 2.73, 11.826], [2.431, 1.623, 7.244], [10.278, 2.245, 7.688], [10.014, 2.104, 13.249], [7.835, 1.64, 11.116], [3.51, 1.493, 8.436], [5.62, 2.829, 5.797], [5.017, 1.381, 7.902], [4.734, 9.759, 14.082], [6.317, 4.216, 11.633], [8.871, 6.285, 6.138], [3.512, 5.208, 11.554], [4.051, 0.667, 13.881], [7.275, 6.494, 6.479], [6.956, 5.19, 12.796], [10.006, 9.172, 10.807], [2.263, 4.556, 7.734], [8.531, 4.134, 8.064], [6.897, 0.342, 10.87], [10.399, 9.663, 7.001], [6.222, 5.468, 5.724], [3.064, 0.186, 9.245], [2.204, 8.575, 12.937], [7.186, 9.444, 7.06], [6.31, 9.814, 14.465], [4.323, 10.129, 24.132], [10.069, 2.648, 18.014], [5.581, 2.95, 16.897], [9.559, 2.483, 22.131], [7.819, 7.689, 24.087], [7.825, 10.132, 24.135], [6.07, 3.73, 23.715], [9.316, 3.473, 16.228], [7.822, 1.072, 22.61], [6.732, 9.597, 19.645], [8.056, 1.277, 20.35], [4.321, 2.436, 24.082], [2.506, 9.05, 16.58], [4.325, 6.317, 22.609], [9.572, -0.047, 22.321], [0.963, 6.343, 20.542], [4.32, 4.88, 24.14], [0.258, 5.039, 16.959], [2.565, 2.476, 22.13], [0.825, 4.876, 24.145], [9.567, 7.73, 22.129], [6.074, -0.046, 22.318], [8.191, 8.631, 17.381], [6.053, 6.812, 18.326], [3.771, 2.778, 16.003], [2.612, 7.246, 19.725], [2.568, 0.033, 18.015], [6.171, 3.157, 19.08], [6.075, 8.982, 23.707], [6.068, 2.48, 22.127], [1.113, 1.321, 17.232], [7.82, 4.881, 24.144], [9.75, 2.43, 20.007], [4.258, 6.201, 20.482], [0.815, 2.434, 24.085], [9.569, 3.731, 23.719], [7.075, 5.046, 19.043], [6.074, 5.201, 22.325], [5.78, 0.985, 17.661], [7.822, 6.32, 22.615], [3.297, 7.634, 17.775], [3.107, 5.56, 15.566], [2.576, 8.978, 23.708], [0.826, 6.314, 22.612], [5.854, 7.887, 20.013], [9.338, 1.972, 14.729], [2.581, 7.726, 22.123], [7.815, 2.438, 24.088], [4.329, 7.687, 24.08], [9.574, 5.204, 22.332], [2.566, 10.352, 19.99], [4.322, 1.068, 22.607], [10.561, 5.265, 19.059], [1.348, 8.843, 19.729], [7.455, 6.528, 20.431], [10.104, 10.607, 17.71], [0.831, 7.685, 24.079], [0.834, 1.004, 20.434], [2.574, 5.198, 22.322], [9.573, 8.983, 23.712], [2.405, 2.684, 18.299], [1.663, 0.188, 15.617], [0.823, 10.125, 24.138], [2.337, 4.273, 16.809], [6.132, 1.108, 19.589], [4.65, 4.612, 17.709], [2.57, -0.05, 22.319], [0.821, 1.066, 22.612], [2.571, 3.73, 23.715], [6.91, 6.692, 14.937], [6.075, 7.729, 22.123], [7.847, 10.558, 16.229], [8.654, 4.804, 14.829], [3.059, 3.71, 20.088], [3.992, 8.863, 20.102], [9.306, 7.046, 16.312], [7.571, 2.515, 16.523], [0.861, 3.707, 20.295], [8.846, 4.265, 19.782], [9.372, 9.093, 19.433], [4.22, 1.23, 20.412], [8.086, 5.092, 17.382], [2.208, 5.342, 18.644], [8.983, 8.865, 14.848], [4.048, 8.814, 15.292], [4.898, 6.48, 16.386], [1.078, 2.918, 15.836], [4.702, 8.955, 12.618], [9.947, 7.067, 18.504], [0.495, 9.414, 13.926], [7.353, 8.179, 13.056], [2.828, 8.555, 10.385], [2.757, 2.419, 13.969]]}, "run_times": ["melt and quench of 2 cells with the learned potential PET-MAD, 64 runs (166 atoms): 2,621 to 6,286 s each on 4 vCPUs (AMD EPYC, Intel Xeon).", "r²SCAN relaxation, 128 runs (166 atoms): 142 to 2,035 s each on 16 vCPUs (AMD EPYC, Intel Xeon).", "HSE06 single point, 4 runs (166 atoms): 445 to 639 s each on 16 vCPUs (AMD EPYC)."]}